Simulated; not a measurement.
{"formula": "Ti4Mn3Ir", "space_group": "Pmmm", "property": "electric field gradients and quadrupole couplings", "method": {"name": "r²SCAN", "program": "dft", "known_error": "These runs use the DFT code's usual PAW data, as the ground state did."}, "notes": ["The gradients are for atoms at rest. Vzz is the tensor's principal value of largest size. A coupling is the size of eQVzz/h, for the isotope's tabulated quadrupole moment Q (Stone, IAEA, INDC(NDS)-0833, 2021). A site's number counts its element's sites in the structure's order.", "Spin–orbit coupling is left out, which can move the gradients at and beside Ir. In our tests it moved some heavy elements' by next to nothing, and Bi's in Bi₂Se₃ by over half.", "The gradients are those of the magnetic state, whose order, uneven filling of the orbitals or slight distortion can give a site a gradient or an asymmetry that the structure's symmetry forbids. Where it makes a site's atoms differ, the largest is given. An NQR line leaves out the hyperfine field of that order, which would split it.", "The remaining notes are on the crystal's structure and ground state.", "r²SCAN can give a metal moments that are too large, or that the real one lacks, and can choose the wrong order."], "values": {"sites": {"Ti1": {"Vzz_1e21_V_per_m2": -0.4, "asymmetry": 0.02, "isotope": "49Ti", "quadrupole_coupling_size_MHz": 2.37, "highest_NQR_line_MHz": 0.508}, "Ti2": {"Vzz_1e21_V_per_m2": 0.85, "asymmetry": 0.29, "isotope": "49Ti", "quadrupole_coupling_size_MHz": 5.06, "highest_NQR_line_MHz": 1.07}, "Ti3": {"Vzz_1e21_V_per_m2": 0.48, "asymmetry": 0.65, "isotope": "49Ti", "quadrupole_coupling_size_MHz": 2.89, "highest_NQR_line_MHz": 0.591}, "Mn1": {"Vzz_1e21_V_per_m2": -0.83, "asymmetry": 0.53, "isotope": "55Mn", "quadrupole_coupling_size_MHz": 6.59, "highest_NQR_line_MHz": 1.88}, "Mn2": {"Vzz_1e21_V_per_m2": -1.35, "asymmetry": 0.23, "isotope": "55Mn", "quadrupole_coupling_size_MHz": 10.8, "highest_NQR_line_MHz": 3.21}, "Ir": {"Vzz_1e21_V_per_m2": 15.5, "asymmetry": 0.0, "Vzz_axis": "along a", "isotope": "191Ir", "quadrupole_coupling_size_MHz": 306, "highest_NQR_line_MHz": 153}}}, "structure": {"cell": {"a": 3.014, "b": 4.304, "c": 8.472}, "sites": [["Ti", "1a", 0, 0, 0], ["Ti", "1c", 0, 0, 0.5], ["Ti", "2r", 0, 0.5, 0.2402], ["Mn", "1f", 0.5, 0.5, 0], ["Mn", "2s", 0.5, 0, 0.2484], ["Ir", "1h", 0.5, 0.5, 0.5]], "relaxed_in": "r²SCAN", "starting_structure": "a calculated one from the Alexandria database"}, "ground_state": {"method": "r²SCAN", "program": "dft", "energy_above_hull_meV_per_atom": 14, "magnetic_order": "ferrimagnetic"}, "notes_on_the_results": {"notes": ["By Löwdin's projections in the DFT code, Ir's d orbitals hold 7.99 electrons, and dxy + dx²−y² − (dxz + dyz)/2 − dz² is +0.04, with z along the axis of Vzz. These counts move charge from anions to cations, so they compare only between sites with like neighbours, and to about 0.03 electron. A positive imbalance makes Vzz more positive, but uneven p orbitals, which aren't counted, often outweigh it.", "The gradient at Ir is less sure than the known error says.", "At Ti1, Ti2, Ti3, Mn1 and Mn2, a coarser mesh of k-points may change the gradient by up to a quarter, or by 0.04 × 10²¹ V/m² where it is small."]}, "run_times": {"this_property": ["r²SCAN single point with electric field gradients (8 atoms, 3,458 k-points, spin-polarised): 66 s on 16 vCPUs (Intel Xeon).", "r²SCAN single point with electric field gradients on a coarser k-mesh as a check (8 atoms, 1,728 k-points, spin-polarised): 1.9 min on 16 vCPUs (Intel Xeon).", "r²SCAN single point (8 atoms, 768 k-points, spin-polarised): 77 s on 16 vCPUs (AMD EPYC).", "Together these used 68 vCPU-minutes."]}}